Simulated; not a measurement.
{"formula": "InAlSb2", "space_group": "R3m", "property": "second-order optical susceptibility", "method": {"name": "r²SCAN perturbation theory to third order, for the electrons at low frequency with the ions held, on the structure from r²SCAN+rVV10", "program": "The DFT code, with our own scripts for the figures over directions", "known_error": "In our tests on CdTe, ZnGeP₂, GaAs and ZnO, whose gaps in r²SCAN are under 1.5 eV, the largest entries were 1.2, 1.2, 1.35 and 3.2 times those measured with infrared light (ZnO's by Zu et al., arXiv:2304.14532), and a smaller entry was far rougher."}, "notes": ["The response has local fields but no excitons, and keeps r²SCAN's own gap, which is about 0.9 eV on its k-mesh, though a mesh can miss the band edges.", "d is half of χ⁽²⁾, in Voigt's notation with x along a and z along c. Symmetry, and Kleinman's at low frequency, gives the entries that aren't listed, and all change sign in the inverted crystal.", "A powder's d is Kurtz and Perry's root mean square over orientations, which ignores phase matching. The largest d is a size, without its sign.", "The values leave out spin–orbit coupling.", "The remaining notes are on the crystal's structure and ground state.", "Without spin–orbit coupling, a narrow gap in r²SCAN+rVV10 of a compound of Sb, Te, Hg or Tl can be too wide as well as too narrow.", "With spin–orbit coupling a gap in r²SCAN+rVV10 is usually too narrow, so it needn't be nearer the real one than the gap without."], "values": {"powder_d_pm_per_V": 116, "largest_d_with_pump_and_harmonic_polarised_alike_pm_per_V": 176, "light_polarised_for_that_d": "along c", "d_pm_per_V": {"d33": 176, "d22": -115, "d31": -68.2}, "refractive_indices_for_light_polarised": {"across c": 3.462, "along c": 3.474}, "miller_ratio_pm_per_V": 0.087}, "structure": {"cell": {"a": 4.48, "c": 21.959}, "sites": [["In", "3a", 0, 0, 0], ["Al", "3a", 0, 0, 0.4989], ["Sb", "3a", 0, 0, 0.1285], ["Sb", "3a", 0, 0, 0.6199]], "relaxed_in": "r²SCAN+rVV10", "starting_structure": "a calculated one from the Alexandria database"}, "ground_state": {"method": "r²SCAN+rVV10", "program": "dft", "energy_above_hull_meV_per_atom": 15, "magnetic_order": "none"}, "notes_on_the_results": {"notes": ["Miller's ratio is the powder's d over the cube of the mean linear susceptibility. The run bounds its own numerical error at 0.14 pm/V in an entry of d.", "The remaining notes are on the crystal's structure and ground state.", "The crystal lies 15 meV per atom above another structure of this formula, one from Alexandria in space group I-42d."]}, "run_times": {"this_property": ["r²SCAN DFPT Raman tensors and χ⁽²⁾ with their ground state (4 atoms, 5×5×5 k-mesh, 12×12×12 k-mesh for the density and further k-points of its own for the field's response): 5.5 min on 16 vCPUs (AMD EPYC)."]}}